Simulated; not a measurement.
{"formula": "HfTaSb", "space_group": "I4/mmm", "property": "optical response and colour of a metal", "method": {"name": "r²SCAN", "program": "dft", "known_error": "In our tests on 21 metals, its reflectance near 633 nm missed the measured one by 4 percentage points in the median, but by 19 to 28 in copper, TiN and AuAl₂, and in an earlier test by 38 in VN."}, "notes": ["The spectrum is that of independent particles, without local fields or spin–orbit coupling. The free electrons' damping isn't calculated, but taken as 0.1 eV. The transitions between bands are smeared by 0.1 eV, and their lifetimes, which would smooth peaks and dips, are left out.", "A reflectance is a flat surface's at normal incidence, and the colour is that of its mirror reflection in daylight. They and ε are means over polarisations. The film is free-standing and has that mean ε, and the sunlight is AM1.5G. The sphere is far smaller than the wavelength, and a value for a range is a mean over photon energy.", "The lowest plasmon is taken as the first energy at which ε₁ rises through zero with an ε₂ under 2, or under 5 if that zero is sharp. The strongest peak of energy loss can lie far higher. Over 8 eV ε₁ often grazes zero, so the plasmon can be many eV wide, and another zero could have counted. Its energy hasn't been tested against measurement."], "values": {"unscreened_plasma_energy_of_free_electrons_eV": 3.4, "least_unscreened_plasma_energy_over_polarisations_eV": 2.46, "polarisation_of_plasmon_and_onset": "across c", "lowest_plasmon_eV": 19.0, "interband_onset_eV": null, "reflectance_percent": {"450 nm": 47, "550 nm": 52, "633 nm": 49, "650 nm": 49}, "permittivity_at_633_nm": {"ε1": 5.5, "ε2": 19}, "interband_ε2": {"0.5 eV": 49, "0.75 eV": 27, "1 eV": 28, "1.25 eV": 28, "1.5 eV": 24, "2 eV": 19, "3 eV": 14, "5 eV": 14}, "colour_CIELAB": {"L*": 76, "a*": -3, "b*": 3, "C*": 5}, "sunlight_absorbed_by_an_opaque_piece_percent": 47, "daylight_through_a_10_nm_film_percent": 22, "width_of_hyperbolic_range_eV": 0.0, "absorption_of_a_small_sphere_in_water_um2_per_um3": {"400 to 700 nm": 14, "700 to 1350 nm": 5.2}, "mean_interband_ε2_from_800_to_2500_nm": 29}, "structure": {"cell": {"a": 4.122, "c": 14.655}, "sites": [["Hf", "4e", 0, 0, 0.1603], ["Ta", "4c", 0, 0.5, 0], ["Sb", "4e", 0, 0, 0.3583]], "relaxed_in": "r²SCAN", "starting_structure": "a guess, made by putting other elements into a structure that a learned potential had relaxed, and scaling its cell"}, "ground_state": {"method": "r²SCAN", "program": "dft", "energy_above_hull_meV_per_atom": 17, "magnetic_order": "none"}, "notes_on_the_results": {"notes": ["The free electrons' plasma energy is 3.40 eV (3.8 across c and 2.5 along c). The plasmon is given for light polarised across c, where the crystal conducts best. That polarisation's ε₁ first rises through zero at 0.82 eV, but with an ε₂ of 26 that is too damped to count as a plasmon. The lowest zero that is sharp, or has little loss, is the plasmon at 19.00 eV.", "Up to 8 eV, the mean ε₂ of the transitions between bands has a local peak of 14 at 5.8 eV. For light polarised across c, the ε₂ of the transitions between bands is already over 1 at 0.3 eV, the lowest energy that is looked at, so no onset is given. A clear window, in which it stays under 1 just above the plasmon, is looked for only where the plasmon lies under 5 eV.", "The absorption of a small sphere of it in water has no strong, clear peak between 0.5 and 5 eV, but rises to 33 μm² per μm³ by 5 eV. The sphere's plasmon needs ε₁ near −3.5 and a small ε₂.", "From 5.46 eV to 5.80 eV, ε₁ is negative for one polarisation and positive for another, and that is the widest of several such stretches. But to count as hyperbolic it has to be larger in size than ε₂ in both, and no such range is 0.05 eV wide. Within that stretch it comes nearest at 5.60 eV, where ε is 2.0 + 13i across c and −0.91 + 13i along c."]}, "run_times": {"this_property": ["r²SCAN single point with independent-particle optics (6 atoms, 512 k-points, 112 bands, k·p interpolation between the k-points): 83 s on 4 vCPUs (AMD EPYC)."]}}